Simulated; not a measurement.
{"formula": "TiVCAs", "space_group": "P-6m2", "property": "electric field gradients and quadrupole couplings", "method": {"name": "r²SCAN", "program": "dft", "known_error": "In our tests on 74 crystals, 83 quadrupole couplings of various elements lay typically 10% from the measured ones, and within 25% four times in five, though small ones can be far off."}, "notes": ["The gradients are for atoms at rest. Vzz is the tensor's principal value of largest size. A coupling is the size of eQVzz/h, for the isotope's tabulated quadrupole moment Q (Stone, IAEA, INDC(NDS)-0833, 2021). A site's number counts its element's sites in the structure's order."], "caution": "Some of these results are doubtful; see the notes after them.", "structure": {"cell": {"a": 3.158, "c": 11.546}, "sites": [["Ti", "2g", 0, 0, 0.3384], ["V", "2h", "1/3", "2/3", 0.1514], ["C", "2i", "2/3", "1/3", 0.2415], ["As", "1a", 0, 0, 0], ["As", "1d", "1/3", "2/3", 0.5]], "relaxed_in": "r²SCAN", "starting_structure": "a calculated one from the Open Quantum Materials Database"}, "values": {"sites": {"Ti": {"Vzz_1e21_V_per_m2": 0.74, "asymmetry": 0.0, "isotope": "49Ti", "quadrupole_coupling_size_MHz": 4.44, "highest_NQR_line_MHz": 0.952}, "V": {"Vzz_1e21_V_per_m2": -0.44, "asymmetry": 0.0, "isotope": "51V", "quadrupole_coupling_size_MHz": 0.551, "highest_NQR_line_MHz": 0.118}, "C": {"Vzz_1e21_V_per_m2": 0.12, "asymmetry": 0.0}, "As1": {"Vzz_1e21_V_per_m2": -9.6, "asymmetry": 0.0, "Vzz_axis": "along c", "isotope": "75As", "quadrupole_coupling_size_MHz": 72.2, "highest_NQR_line_MHz": 36.1}, "As2": {"Vzz_1e21_V_per_m2": -10.7, "asymmetry": 0.0, "Vzz_axis": "along c", "isotope": "75As", "quadrupole_coupling_size_MHz": 80.8, "highest_NQR_line_MHz": 40.4}}}, "ground_state": {"method": "r²SCAN", "program": "dft", "energy_above_hull_meV_per_atom": 7, "magnetic_order": "none"}, "notes_on_the_results": {"notes": ["By Löwdin's projections, As1's p orbital along the axis of Vzz holds 1.34 electrons, and the two across it 1.19 each on average; As2's p orbital along the axis of Vzz holds 1.37 electrons, and the two across it 1.21 each on average. These counts move charge from anions to cations, so they compare only between sites with like neighbours, and to about 0.03 electron. In our tests an imbalance of under 0.2 electron followed the gradient poorly.", "At Ti, V and C, a coarser mesh of k-points may change the gradient by up to a quarter, or by 0.04 × 10²¹ V/m² where it is small."]}, "run_times": {"this_property": ["r²SCAN single point with electric field gradients (8 atoms, 4,732 k-points): 17 s on 16 vCPUs (Intel Xeon).", "r²SCAN single point with electric field gradients (8 atoms, 2,400 k-points): 51 s on 4 vCPUs (Intel Xeon).", "r²SCAN single point (8 atoms, 1,280 k-points): 36 s on 4 vCPUs (Intel Xeon).", "Together these used 10 vCPU-minutes."]}}